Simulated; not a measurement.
{"formula": "BaBe2H6", "space_group": "C2/c", "property": "Bader charges", "method": {"name": "r²SCAN, with Bader's analysis of the density", "program": "our DFT code", "known_error": "In our tests on over 100 crystals, our DFT code's and VASP's mean charges of an element differed by 0.01 e in the median, and by about 0.3 e at most, in perchlorates, where our DFT code's match a calculation with all the electrons."}, "notes": ["Sites are numbered by element in the order of the structure's list, and are given only where an element's atoms differ by 0.05 e or more.", "A Bader charge is not an oxidation state: in a salt it's usually smaller, and in an alloy it also counts how the atoms share the space.", "Our own script averages the atoms' charges, and gives any maximum of the density on a bond between two like atoms of a non-metal or metalloid to those atoms.", "The remaining notes are on the crystal's structure and ground state.", "The gap in r²SCAN is typically 20 to 30% too narrow, by our tests."], "values": {"mean_charges_e": {"Ba": 1.54, "Be": 1.64, "H": -0.8}, "charges_of_unlike_sites_e": {"H1": -0.78, "H2": -0.85, "H3": -0.78}, "mean_basin_volumes_Å3": {"Ba": 26.2, "Be": 2.1, "H": 10.7}}, "structure": {"cell": {"a": 9.16, "b": 9.765, "c": 4.416, "beta": 107.1}, "sites": [["Ba", "4e", 0, 0.198, 0.25], ["Be", "8f", 0.2092, 0.444, 0.9158], ["H", "8f", 0.1319, 0.0448, 0.9417], ["H", "8f", 0.1372, 0.4488, 0.1751], ["H", "8f", 0.177, 0.3154, 0.761]], "relaxed_in": "r²SCAN", "starting_structure": "a calculated one from the Alexandria database"}, "ground_state": {"method": "r²SCAN", "program": "our DFT code", "energy_above_hull_meV_per_atom": 46, "magnetic_order": "none"}, "run_times": {"this_property": ["Our DFT code, r²SCAN single point with Bader charges (18 atoms, 216 k-points): 6 s on 16 vCPUs (AMD EPYC)."]}}